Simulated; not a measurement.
{"formula": "Cs2NaFe(CN)6", "space_group": "P2_1/c", "property": "band gap", "method": {"name": "HSE06, without phonons or spin–orbit coupling", "program": "dft", "known_error": "In our tests on 44 magnetic insulators of 3d metals, HSE06 missed the measured gap, mostly an edge of absorption, by 0.7 eV on average, and was usually too wide."}, "notes": ["The least direct gap is taken within one spin.", "HSE06 can open a false gap in a magnetic chalcogenide, pnictide or intermetallic compound of V, Cr, Fe, Co or Ni that is really a metal, or make a real gap far too wide: in one of our tests three times the measured one.", "Excitations within a partly filled d shell can absorb light far below this gap.", "Coordinates of k are in the reciprocal axes of the conventional cell.", "The remaining notes are on the crystal's structure and ground state.", "r²SCAN can choose the wrong magnetic order, or give one to a crystal that really has none."], "caution": "The crystal's structure or ground state is in some doubt; see the notes after the results.", "structure": {"cell": {"a": 7.544, "b": 7.745, "c": 13.24, "beta": 125.59}, "sites": [["Cs", "4e", 0.2643, 0.0481, 0.7499], ["Na", "2a", 0, 0, 0], ["Fe", "2d", 0.5, 0, 0.5], ["C", "4e", 0.2756, 0.014, 0.3259], ["C", "4e", 0.3236, 0.644, 0.0258], ["C", "4e", 0.3764, 0.1969, 0.5249], ["N", "4e", 0.139, 0.0229, 0.2198], ["N", "4e", 0.2174, 0.7325, 0.0419], ["N", "4e", 0.3061, 0.1825, 0.0428]], "relaxed_in": "r²SCAN", "starting_structure": "a measured one from the Crystallography Open Database"}, "values": {"band_gap_eV": 3.07, "gap_type": "indirect", "valence_top_at": "zone-boundary point k = (0.5, 0.5, −0.5)", "conduction_bottom_at": "Γ", "least_direct_gap_eV": 3.11, "least_direct_gap_at": "Γ"}, "ground_state": {"method": "r²SCAN", "program": "dft", "energy_above_hull_meV_per_atom": 95, "band_gap_eV": 0.89, "magnetic_order": "ferromagnetic", "kind_of_order_is_decided_in_this_method": false}, "notes_on_the_results": {"notes": ["Both edges belong to the minority spin.", "The remaining notes are on the crystal's structure and ground state.", "The magnetic order is undecided, since the lowest states are too close to rank with confidence. The spins lie 7.5 Å or more apart and hardly couple, so they would be paramagnetic at all but the lowest temperatures.", "The gap depends on the order: in r²SCAN and on the same k-points, another state, with opposed spins and no net moment, has a gap that is 0.05 eV wider."]}, "run_times": {"this_property": ["HSE06 single point with band energies (32 atoms, 12 k-points, bands at 7 k-points, spin-polarised): 2.6 min on 16 vCPUs (Intel Xeon)."]}}